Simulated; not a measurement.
{"formula": "Hf2Fe2Al", "space_group": "Immm", "property": "orbital make-up of the electronic states", "method": {"name": "r²SCAN, with Löwdin's projections of the states", "program": "our DFT code", "known_error": "In our tests on 61 crystals, our DFT code and VASP agreed within 0.05 eV on a centre and 1 point on a share nine times in ten, but another choice of orbitals often changes a share by 10 to 60% of itself, and typically moves a centre by 0.1 eV, or by 0.3 for an early metal's d and 0.7 for a metal's p."}, "notes": ["Our DFT code projects the states on free atoms' orbitals, made orthogonal by Löwdin's method, and our own script averages over energy, so counts and shares are approximate.", "A shell's centre is the mean energy of the middle 80% of its filled states, over all its element's atoms, and its marks are the means around their 10% and 90% points. Its count includes its share of the bonds, so a formally empty shell has one too.", "Energies are from the Fermi level, and states are counted down to −12 eV, or −17 for Hf 5d and Al 3p. A shell may have gaps between its marks, so its centre is a mean and needn't be a level. Weight in a distant band can pull a mark far out, and the centre too.", "Densities of states are of both spins, and are converged to about 5%, except beside narrow peaks and in dips. Those at the Fermi level are averaged over about 0.1 eV, so beside a steep edge they take in its tail.", "The rest of the states lies in shells that aren't named, such as most elements' outer s, or in no orbital, as between the atoms. Most metals' empty p shells aren't projected on, so their neighbours' counts and shares take in part of that weight.", "These states are calculated without spin–orbit coupling, which would split Hf 5d.", "The remaining notes are on the crystal's structure and ground state.", "r²SCAN puts the magnetic metals Cr, Fe and Co too low in energy beside many of their compounds, so one that has been made can seem unstable, most of all where that element is among its competing phases.", "r²SCAN can give a metal moments that are too large, or that the real one lacks, and can choose the wrong order."], "caution": "The crystal's structure or ground state is in some doubt; see the notes after the results.", "values": {"filled_shells": {"Hf 5d": {"electrons_per_atom": 3.1, "centre_eV": -2.15, "lower_mark_eV": -4.7, "upper_mark_eV": -0.4}, "Fe 3d": {"electrons_per_atom": 6.9, "centre_eV": -2.14, "lower_mark_eV": -3.6, "upper_mark_eV": -0.7}, "Al 3p": {"electrons_per_atom": 2.5, "centre_eV": -2.98, "lower_mark_eV": -5.4, "upper_mark_eV": -0.6}}, "states_at_the_fermi_level_per_eV_per_atom": 0.53, "mean_states_per_eV_per_atom_in_ranges_from_the_fermi_level": {"−1.5 to 0 eV": 0.99, "−0.3 to 0 eV": 0.77, "0 to 0.3 eV": 0.53, "0 to 1.5 eV": 0.8}, "shares_at_the_fermi_level_percent": {"Hf 5d": 40, "Fe 3d": 35, "Al 3p": 12, "the rest": 13}, "states_at_the_fermi_level_per_eV_per_atom_of_its_element": {"Hf 5d": 0.54, "Fe 3d": 0.47, "Al 3p": 0.31}}, "structure": {"cell": {"a": 4.011, "b": 5.2, "c": 7.784}, "sites": [["Hf", "4i", 0, 0, 0.2979], ["Fe", "4g", 0, 0.2843, 0], ["Al", "2b", 0, 0.5, 0.5]], "relaxed_in": "r²SCAN", "starting_structure": "a calculated one from the Alexandria database"}, "ground_state": {"method": "r²SCAN", "program": "our DFT code", "energy_above_hull_meV_per_atom": 148, "magnetic_order": "antiferromagnetic"}, "notes_on_the_results": {"notes": ["Within 1.5 eV of the Fermi level the density of states, per eV and atom and averaged over about 0.1 eV, is highest (1.21) at the upper end of that range. Within 1.5 eV of the Fermi level it is lowest (0.50) at +0.05 eV.", "The remaining notes are on the crystal's structure and ground state.", "In its magnetic order, a distortion strains the crystal by up to 0.2% and shifts atoms by up to 0.03 Å, which is averaged out in the structure that is given."]}, "run_times": {"this_property": ["Our DFT code, r²SCAN single point with density of states (20 atoms, 192 k-points, 1,125-point k-mesh for the density of states, spin-polarised): 97 s on 16 vCPUs (AMD EPYC)."]}}